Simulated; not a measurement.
{"material": "amorphous Si₆₄N₃₆ at 2.362 g/cm³", "family": "covalent amorphous films", "design": {"base": "Si", "second": "N", "second_percent": 36, "third": null, "third_percent": 0, "fourth": null, "fourth_percent": 0, "packing": 88}, "nominal_atomic_percent": {"N": 36.0, "Si": 64.0}, "method": "One cell of this glass, which learned potentials quenched from the melt and DFT then relaxed. One cell's values scatter about the glass's. Springs hindered gas molecules from forming while it was hot, and where there is Si they also hinder any O from bonding to C or H. The density is an input. So fast a quench leaves far more dangling bonds than a real film has, and the composition may really crystallise or unmix. VASP then calculated the cells in r²SCAN+rVV10 at one k-point, without spin. A cell counts as relaxed if no force is over 0.15 eV/Å. A learned potential proposes how the ions follow a strain or a field, and directions in which it slides are pinned. That can leave one cell's modulus a fifth too high. The moduli are Voigt's averages, an upper bound. Neighbours are counted within 0.4 Å of the sum of their covalent radii but not across four-membered rings, and their means are over the atoms other than hydrogen. The mean bond length averages each kind of bond's median, and leaves out bonds to hydrogen. The formation energy is from the elements' crystals and molecules, whose runs had their own cutoff and k-meshes, with no correction. The electrons' responses are plain r²SCAN's. The spectrum is of independent electrons on a finer mesh, with the empty bands raised by HSE06's shift. The index is at 633 nm, from ε∞ in a finite field, with that spectrum's dispersion. A defect's absorption can pull a cell's index below √ε∞.", "check_against_measurements": {"summary": "Against measurements on deposited films, at their measured densities, this method's mean error, and its root-mean-square error in a change, were: Young's modulus 15% high and 31% (9 cases, and 4 with no value); index 31% high and 76% (10 cases, and 7 with no value); dielectric constant κ 4% low and 23% (13 cases, and 1 with no value). Over amorphous materials of all sorts, they were 1% high and 2% for 50 bond lengths, and 1% high and 13% for 53 coordination numbers. The index did no better than predicting no change. No formation energy or thermal conductivity was compared.", "properties": {"Young's modulus": {"bar": "missed, with an error in a change of 31%, against a bar of 22% and 143% for predicting no change", "least_change_taken_as_resolved": "37%"}, "dielectric constant κ": {"bar": "missed, with an error in a change of 23%, against a bar of 15% and 40% for predicting no change", "least_change_taken_as_resolved": "27%"}, "mean bond length": {"bar": "missed, with an error in a change of 2.7% among films, against a bar of 2% and 22% for predicting no change", "least_change_taken_as_resolved": "4%"}, "mean coordination number": {"bar": "missed, with an error in a change of 13% (15% among films), against a bar of 10% and 69% for predicting no change", "least_change_taken_as_resolved": "17%"}}, "failed": {"refractive index": "an error in a change of 76%, against a bar of 3.5% and 18% for predicting no change"}}, "atoms_in_the_cell": {"N": 36, "Si": 64}, "density_g_per_cm3": 2.362, "youngs_modulus_gpa": 135.077, "mean_coordination": 3.48, "mean_bond_length_angstrom": 2.004, "formation_energy_ev_per_atom": -0.459, "pressure_gpa": -6.498, "bulk_modulus_gpa": 76.501, "shear_modulus_gpa": 56.015, "hse06_gap_between_levels_at_gamma_ev": 0.319, "failures": ["It gave no response to a field. Its gap in r²SCAN is under 0.25 eV, which is too narrow for a finite field."], "structure_from_the_learned_potential": {"cubic_cell_side_angstrom": 11.74, "positions_angstrom": {"N": [[11.195, 7.58, 1.854], [4.953, 4.981, 4.966], [11.164, 9.784, 3.806], [6.44, 2.672, 4.429], [0.568, 4.902, 2.622], [5.216, 4.915, 0.208], [7.268, 3.798, 1.904], [2.078, 5.005, 5.147], [9.477, 7.369, 4.226], [10.864, 0.93, 7.65], [6.077, 9.462, 6.856], [4.447, 3.348, 2.554], [0.795, 0.23, 5.478], [1.842, 1.405, 8.441], [6.62, 7.401, 5.004], [0.562, 7.27, 4.223], [1.501, 2.509, 3.771], [4.082, 7.198, 6.27], [10.667, 10.524, 9.593], [3.658, 2.58, 5.404], [9.627, 5.351, 2.214], [8.598, 10.951, 7.459], [1.895, 9.458, 4.919], [3.206, 6.972, 3.689], [4.63, 9.378, 4.514], [0.681, 2.868, 6.285], [11.259, 9.943, 6.804], [5.768, 5.897, 2.697], [3.834, 11.227, 6.465], [1.965, 8.901, 1.995], [11.278, 10.154, 0.815], [0.741, 0.234, 2.535], [3.192, 0.156, 4.131], [10.811, 4.948, 4.938], [0.565, 0.687, 11.333], [7.883, 4.998, 4.387]], "Si": [[2.381, 5.005, 10.855], [9.425, 5.636, 3.977], [10.334, 8.76, 9.655], [11.203, 5.828, 1.579], [10.913, 8.064, 3.539], [0.364, 10.282, 5.307], [9.177, 2.976, 11.188], [4.169, 0.886, 5.415], [3.854, 8.953, 9.076], [10.994, 3.396, 9.776], [3.536, 2.107, 8.836], [5.797, 0.677, 8.837], [3.327, 10.386, 5.006], [6.837, 9.294, 11.503], [3.757, 6.873, 7.953], [11.446, 8.395, 7.605], [5.66, 4.422, 1.781], [3.033, 2.762, 11.074], [6.611, 11.666, 11.119], [9.139, 0.502, 2.381], [5.081, 0.184, 1.271], [7.333, 9.383, 2.421], [10.936, 11.28, 11.198], [2.035, 3.273, 5.235], [9.904, 2.374, 3.579], [4.548, 8.508, 11.268], [7.965, 5.851, 10.558], [7.821, 3.754, 9.419], [5.335, 8.335, 5.719], [4.022, 6.249, 0.225], [7.74, 0.802, 7.268], [8.086, 8.355, 4.649], [3.835, 4.688, 8.974], [0.464, 7.649, 10.55], [0.701, 1.278, 6.995], [6.48, 1.006, 5.036], [6.914, 11.622, 2.936], [7.824, 9.381, 7.067], [7.771, 3.424, 3.573], [3.674, 2.05, 1.5], [6.369, 5.838, 4.328], [8.065, 8.139, 9.745], [1.757, 7.931, 8.612], [5.112, 9.095, 2.85], [8.879, 0.716, 0.026], [4.833, 3.367, 4.324], [1.565, 0.777, 3.966], [3.516, 9.713, 1.323], [0.498, 8.684, 0.97], [5.812, 4.646, 10.327], [10.768, 3.308, 5.673], [4.409, 6.935, 2.414], [4.91, 10.543, 7.677], [0.329, 3.13, 2.58], [11.094, 10.901, 2.416], [8.551, 4.645, 1.014], [10.334, 11.039, 7.901], [1.084, 1.842, 10.059], [3.543, 5.998, 5.078], [1.184, 1.343, 1.18], [9.711, 2.358, 7.664], [0.043, 5.379, 10.972], [0.624, 5.551, 4.273], [1.955, 8.183, 3.677]]}}, "structure_relaxed_by_dft": {"cubic_cell_side_angstrom": 11.74, "positions_angstrom": {"N": [[11.22, 7.585, 1.856], [4.935, 4.974, 4.954], [11.163, 9.79, 3.815], [6.437, 2.661, 4.403], [0.566, 4.908, 2.636], [5.251, 4.914, 0.176], [7.282, 3.792, 1.884], [2.062, 4.999, 5.151], [9.466, 7.366, 4.196], [10.846, 0.963, 7.697], [6.051, 9.417, 6.895], [4.444, 3.343, 2.533], [0.79, 0.249, 5.49], [1.852, 1.441, 8.452], [6.608, 7.383, 5.009], [0.557, 7.277, 4.221], [1.501, 2.515, 3.778], [4.066, 7.178, 6.266], [10.687, 10.552, 9.62], [3.653, 2.57, 5.407], [9.624, 5.365, 2.189], [8.596, 10.918, 7.482], [1.885, 9.465, 4.915], [3.184, 6.949, 3.672], [4.629, 9.353, 4.521], [0.658, 2.876, 6.285], [11.27, 9.979, 6.824], [5.77, 5.862, 2.692], [3.858, 11.215, 6.458], [1.972, 8.927, 1.991], [11.284, 10.173, 0.829], [0.724, 0.244, 2.55], [3.187, 0.144, 4.129], [10.797, 4.948, 4.93], [0.578, 0.711, 11.348], [7.876, 4.992, 4.363]], "Si": [[2.417, 4.987, 10.838], [9.416, 5.632, 3.962], [10.346, 8.787, 9.658], [11.217, 5.833, 1.578], [10.913, 8.073, 3.54], [0.363, 10.294, 5.315], [9.258, 2.96, 11.262], [4.169, 0.875, 5.402], [3.82, 8.909, 9.082], [11.01, 3.436, 9.792], [3.555, 2.13, 8.824], [5.815, 0.651, 8.838], [3.33, 10.373, 5.004], [6.817, 9.311, 11.485], [3.677, 6.828, 7.937], [11.36, 8.375, 7.553], [5.667, 4.405, 1.76], [3.09, 2.777, 11.07], [6.62, 11.692, 11.129], [9.132, 0.528, 2.421], [5.057, 0.188, 1.269], [7.298, 9.389, 2.421], [10.944, 11.301, 11.22], [2.023, 3.272, 5.246], [9.93, 2.409, 3.575], [4.535, 8.499, 11.273], [7.987, 5.877, 10.461], [8.021, 3.736, 9.413], [5.322, 8.308, 5.736], [4.034, 6.241, 0.215], [7.742, 0.754, 7.231], [8.07, 8.348, 4.645], [3.856, 4.646, 8.926], [0.449, 7.65, 10.552], [0.687, 1.294, 7.013], [6.484, 0.996, 5.018], [6.905, 11.633, 2.924], [7.798, 9.337, 7.159], [7.771, 3.421, 3.555], [3.669, 2.059, 1.491], [6.358, 5.824, 4.322], [8.077, 8.197, 9.699], [1.717, 7.909, 8.597], [5.092, 9.022, 2.854], [8.894, 0.726, 0.059], [4.821, 3.357, 4.31], [1.566, 0.783, 3.973], [3.534, 9.737, 1.333], [0.504, 8.696, 0.968], [5.883, 4.673, 10.296], [10.748, 3.317, 5.684], [4.409, 6.903, 2.415], [4.886, 10.514, 7.704], [0.334, 3.143, 2.59], [11.077, 10.914, 2.436], [8.557, 4.642, 0.999], [10.337, 11.059, 7.927], [1.093, 1.871, 10.072], [3.522, 5.987, 5.071], [1.188, 1.347, 1.203], [9.654, 2.396, 7.673], [0.087, 5.383, 11.002], [0.615, 5.558, 4.284], [1.958, 8.185, 3.671]]}}, "run_times": ["melt and quenches on learned NEPs in LAMMPS, and an anneal on PET-MAD-S 1.6, 6 runs (100 atoms): 4,625 to 4,696 s each on 4 vCPUs (AMD EPYC).", "r²SCAN+rVV10 relaxation in VASP, 6 runs (100 atoms): 358 to 755 s each on 16 vCPUs (AMD EPYC, Intel Xeon).", "r²SCAN response to a field in VASP, with no result: 69 s on 16 vCPUs (AMD EPYC).", "r²SCAN+rVV10 elastic constants in VASP, 6 runs (100 atoms): 1,172 to 1,982 s each on 16 vCPUs (AMD EPYC, Intel Xeon).", "HSE06 levels in VASP, 4 runs (100 atoms): 74 to 850 s each on 16 vCPUs (AMD EPYC).", "r²SCAN optical spectrum in VASP, 4 runs (100 atoms): 450 to 823 s each on 16 vCPUs (AMD EPYC).", "r²SCAN response to a field in VASP, 3 runs (100 atoms): 1,737 to 2,135 s each on 16 vCPUs (AMD EPYC).", "r²SCAN response to a field in VASP (again, by damped steps, as the Born charges had missed their sum rule), 2 runs (100 atoms): 2,295 to 3,879 s each on 16 vCPUs (AMD EPYC, Intel Xeon).", "r²SCAN+rVV10 force constants in VASP, 2 runs (100 atoms): 673 to 826 s each on 16 vCPUs (AMD EPYC).", "r²SCAN+rVV10 force constants in VASP, with no result: 358 s on 16 vCPUs (Intel Xeon)."]}